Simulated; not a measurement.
{"formula": "CuHg(SeO3)2", "space_group": "P2_1/c", "property": "relaxed structure and ground state", "method": {"name": "MS2", "program": "VASP 6.6.1", "in_general": "The crystal is relaxed with density functional theory in VASP, a plane-wave PAW code, using MS2, a meta-GGA functional, with spin. DFT starts from a learned potential's guess (PET-MAD or PET-OMat) where that lies near the starting structure, and from the starting structure too where the guess goes far. A few collinear magnetic orders are tried wherever a moment survives, and the relaxation keeps the starting symmetry unless such an order lowers it. All this is at 0 K, for perfectly ordered crystals, without zero-point energy, spin–orbit coupling, a Hubbard U or long-range dispersion forces. VASP gives the energies, forces and stresses, and our own optimiser moves the atoms and the cell, with the stress corrected for the finite cutoff. In our tests, runs on one structure settled in states up to 0.17 eV per atom apart, and volumes were up to 8% too small."}, "structure": {"cell": {"a": 7.567, "b": 10.615, "c": 7.463, "beta": 94.68}, "sites": [["Cu", "4e", 0.185, 0.0862, 0.4811], ["Hg", "4e", 0.2407, 0.056, 0.0133], ["Se", "4e", 0.0646, 0.7192, 0.742], ["Se", "4e", 0.4479, 0.604, 0.1868], ["O", "4e", 0.0376, 0.6231, 0.9217], ["O", "4e", 0.0438, 0.6136, 0.5651], ["O", "4e", 0.1401, 0.2101, 0.287], ["O", "4e", 0.2877, 0.0107, 0.7044], ["O", "4e", 0.3669, 0.0131, 0.3432], ["O", "4e", 0.4912, 0.6346, 0.411]], "relaxed_in": "MS2", "starting_structure": "a measured one from the Crystallography Open Database", "before_relaxation": {"space_group": "P2_1/c", "cell": {"a": 7.583, "b": 10.367, "c": 7.413, "beta": 95.01}, "sites": [["Cu", "4e", 0.1831, 0.082, 0.4806], ["Hg", "4e", 0.2398, 0.055, 0.0091], ["Se", "4e", 0.0682, 0.7185, 0.7444], ["Se", "4e", 0.4515, 0.6086, 0.1905], ["O", "4e", 0.0391, 0.6163, 0.9184], ["O", "4e", 0.0493, 0.6152, 0.5646], ["O", "4e", 0.1355, 0.2121, 0.2869], ["O", "4e", 0.293, 0.0078, 0.7077], ["O", "4e", 0.3685, 0.0153, 0.3411], ["O", "4e", 0.4971, 0.6423, 0.4134]]}}, "values": {"volume_Å3_per_atom": 14.94, "density_g_per_cm3": 5.76, "formation_energy_eV_per_atom": -0.708, "band_gap_eV": 2.03, "least_direct_gap_eV": 2.04, "magnetic_order": "antiferromagnetic", "net_spin_moment_μB_per_formula_unit": 0.0, "largest_atomic_spin_moment_μB": 0.69}, "measured": ["Measured at an unlisted temperature: a = 7.583 Å, b = 10.367 Å, c = 7.413 Å and β = 95.01° (Cao et al., Dalton Transactions, 2015; COD 7035128). The relaxed volume is 2.9% larger. In the measured cell, the relaxed fractional coordinates put every atom within 0.10 Å of its measured place."], "notes_on_the_results": {"notes": ["Relaxed CuHg(SeO₃)₂: space group P2_1/c, 40 atoms in the primitive cell, 14.94 Å³ per atom, 5.76 g/cm³", "Neighbours: Cu has 5 O (4 at 1.93 to 1.97 and 1 at 2.51 Å). Hg has 6 O at 2.22 to 2.77 Å [1 more O at 2.92 Å]. Se1 and Se2 have 3 O at 1.71 to 1.73 Å [SeO₃ trigonal pyramid]. O1 has 1 Se at 1.71 Å and 2 Cu at 1.93 and 2.51 Å. O2 has 1 Se at 1.73 Å and 2 Hg at 2.27 and 2.39 Å. O3 and O5 have 1 Se at 1.72 to 1.73 Å, 1 Cu at 1.95 to 1.97 Å (Se–O–Cu 117 to 119°) and 1 Hg at 2.61 to 2.77 Å. O4 has 1 Se at 1.73 Å, 1 Cu at 1.95 Å (Se–O–Cu 117°) and 1 Hg at 2.41 Å. O6 has 1 Se at 1.71 Å and 1 Hg at 2.22 Å (Se–O–Hg 106°). The shortest Cu–Cu distance is 3.38 Å, Cu–Hg 3.57 Å and Hg–Hg 3.82 Å.", "Formation energy: −0.708 eV per atom, from fcc Cu (space group Fm-3m), solid Hg (space group R-3m), trigonal Se (space group P3_121) and O₂ molecules.", "Magnetism: antiferromagnetic, with no net moment. Spins are opposed in all of the Cu–Cu pairs at 3.38 Å. The spins form alternating (100) layers, 2.8 to 4.8 Å apart. The moments within atomic spheres, whose radii are about 0.4 of each atom's shortest bond and so grow with it, are Cu ±0.69, O1 ±0.06, O3 ±0.06, O4 ±0.05, O5 ±0.06 μB.", "This is the lowest state found from 13 collinear starts. On the structure relaxed from parallel spins, rougher runs with fewer k-points give the states these energies in meV per Cu, by the share of Cu–Cu pairs that are opposed: none at 3.38 Å, 2/3 at 5.10 Å and half at 6.81 Å, −3.9; all at 3.38 Å, 1/3 at 5.10 Å and half at 6.81 Å, −2.3; this order (all at 3.38 Å, 1/3 at 5.10 Å and all at 6.81 Å), −0.9; none at 3.38 Å, 1/3 at 5.10 Å and none at 6.81 Å, −0.9; parallel, 0. With the full k-points, and relaxed only where that promised a gain, this state lies 0.9 meV per Cu below parallel spins. Relaxing this order promised next to no gain, so its structure is the one to which the parallel start relaxed. The order that is lowest in the list ends 0.6 meV per Cu above this one. The list leaves out further states, from −0.6 up.", "Band gap (MS2): 2.03 eV, indirect, from the zone-boundary point k = (0.5, 0.5, 0) to the zone-boundary point k = (0, 0, 0.5). The least direct gap is 2.04 eV, at the zone-boundary point k = (0.5, 0.5, 0). Here k is in the reciprocal axes of the conventional cell."]}, "run_times": {"this_calculation": ["The learned potential PET-MAD, first guess at the structure, which DFT may not use (40 atoms): 31 s on 4 vCPUs (AMD EPYC).", "VASP, MS2 single point, 18 runs (spin-polarised): from 11 min (40 atoms, 8 k-points, light settings) to 2.3 h (40 atoms, 36 k-points) on 16 vCPUs (AMD EPYC), summing to 12 h.", "VASP, MS2 single point (40 atoms, 8 k-points, light settings): 9.3 min on 4 vCPUs (Intel Xeon).", "VASP, MS2 single point, 2 runs (spin-polarised): 41 min (40 atoms, 32 k-points) and 2.7 h (80 atoms, 16 k-points) on 32 vCPUs.", "The learned potential PET-OMat, finite-difference Hessian to precondition DFT's relaxation (40 atoms): 20 s on 4 vCPUs (AMD EPYC).", "VASP, MS2 relaxation (40 atoms, 8 k-points, spin-polarised, 5 steps): 48 min on 32 vCPUs (AMD EPYC).", "VASP, MS2 single point, out of memory (80 atoms, 16 k-points, spin-polarised): 60 min on 32 vCPUs (AMD EPYC).", "VASP, check of an input that wasn't run, unfinished: 2 s on 32 vCPUs (AMD EPYC).", "VASP, MS2 single point with band energies (40 atoms, 32 k-points, bands at 117 k-points, spin-polarised): 2.2 h on 32 vCPUs (AMD EPYC).", "Together these used 423 vCPU-hours."]}}